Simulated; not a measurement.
{"formula": "La3Cu4Ge4", "space_group": "Immm", "property": "optical response and colour of a metal", "method": {"name": "r²SCAN", "program": "dft", "known_error": "In our tests on 21 metals, its reflectance near 633 nm missed the measured one by 4 percentage points in the median, but by 19 to 28 in copper, TiN and AuAl₂, and in an earlier test by 38 in VN."}, "notes": ["The spectrum is that of independent particles, without local fields or spin–orbit coupling. The free electrons' damping isn't calculated, but taken as 0.1 eV. The transitions between bands are smeared by 0.1 eV, and their lifetimes, which would smooth peaks and dips, are left out.", "A reflectance is a flat surface's at normal incidence, and the colour is that of its mirror reflection in daylight. They and ε are means over polarisations. The film is free-standing and has that mean ε, and the sunlight is AM1.5G. The sphere is far smaller than the wavelength, and a value for a range is a mean over photon energy.", "r²SCAN puts the filled d bands of Cu too high, so any transitions from them begin too low, in a true metal by some tenths of an eV. r²SCAN misplaces the f levels of La, so the transitions from or to them are unreliable.", "The lowest plasmon is taken as the first energy at which ε₁ rises through zero with an ε₂ under 2, or under 5 if that zero is sharp. The strongest peak of energy loss can lie far higher. Over 8 eV ε₁ often grazes zero, so the plasmon can be many eV wide, and another zero could have counted. Its energy hasn't been tested against measurement."], "structure": {"cell": {"a": 4.286, "b": 4.255, "c": 24.399}, "sites": [["La", "2a", 0, 0, 0], ["La", "4j", 0.5, 0, 0.3467], ["Cu", "4i", 0, 0, 0.2499], ["Cu", "4j", 0.5, 0, 0.0972], ["Ge", "4i", 0, 0, 0.4478], ["Ge", "4j", 0.5, 0, 0.1964]], "relaxed_in": "r²SCAN", "starting_structure": "a calculated one from the Open Quantum Materials Database"}, "values": {"unscreened_plasma_energy_of_free_electrons_eV": 3.1, "least_unscreened_plasma_energy_over_polarisations_eV": 2.45, "polarisation_of_plasmon_and_onset": "along b", "lowest_plasmon_eV": 14.26, "interband_onset_eV": null, "reflectance_percent": {"450 nm": 43, "550 nm": 44, "633 nm": 44, "650 nm": 44}, "permittivity_at_633_nm": {"ε1": 4.2, "ε2": 14}, "interband_ε2": {"0.5 eV": 43, "0.75 eV": 32, "1 eV": 24, "1.25 eV": 20, "1.5 eV": 17, "2 eV": 14, "3 eV": 12, "5 eV": 8.7}, "colour_CIELAB": {"L*": 72, "a*": 0, "b*": 1, "C*": 1}, "sunlight_absorbed_by_an_opaque_piece_percent": 50, "daylight_through_a_10_nm_film_percent": 31, "width_of_hyperbolic_range_eV": 0.0, "absorption_of_a_small_sphere_in_water_um2_per_um3": {"400 to 700 nm": 15, "700 to 1350 nm": 6.9}, "mean_interband_ε2_from_800_to_2500_nm": 26}, "ground_state": {"method": "r²SCAN", "program": "dft", "energy_above_hull_meV_per_atom": 0, "magnetic_order": "none"}, "notes_on_the_results": {"notes": ["The free electrons' plasma energy is 3.10 eV (3.3 along a, 3.5 along b and 2.4 along c). The plasmon is given for light polarised along b, where the crystal conducts best. That polarisation's ε₁ first rises through zero at 1.14 eV, but with an ε₂ of 19 that is too damped to count as a plasmon. The lowest zero that is sharp, or has little loss, is the plasmon at 14.26 eV.", "For light polarised along b, the ε₂ of the transitions between bands is already over 1 at 0.3 eV, the lowest energy that is looked at, so no onset is given. A clear window, in which it stays under 1 just above the plasmon, is looked for only where the plasmon lies under 5 eV.", "At 633 nm, by axis, ε is 5.2 + 13i along a, 7.5 + 14i along b and −0.23 + 16i along c. Depending on the polarisation, it reflects 41% along a, 42% along b and 50% along c, a contrast of 9 points.", "The absorption of a small sphere of it in water has no strong, clear peak between 0.5 and 5 eV, but rises to 55 μm² per μm³ by 5 eV. The sphere's plasmon needs ε₁ near −3.5 and a small ε₂.", "From 0.74 eV to 1.71 eV, ε₁ is negative for one polarisation and positive for another, and that is the widest of several such stretches. But to count as hyperbolic it has to be larger in size than ε₂ in both, and no such range is 0.05 eV wide. Within that stretch it comes nearest at 1.12 eV, where ε is 9.7 + 17i along a, −0.15 + 19i along b and −10 + 29i along c."]}, "run_times": {"this_property": ["r²SCAN single point with independent-particle optics (11 atoms, 280 k-points, 184 bands, k·p interpolation between the k-points): 2.8 min on 4 vCPUs (AMD EPYC)."]}}